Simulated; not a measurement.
{"formula": "RuSi", "space_group": "Immm", "property": "electric field gradients and quadrupole couplings", "method": {"name": "r²SCAN", "program": "dft", "known_error": "In our tests on 74 crystals, 83 quadrupole couplings of various elements lay typically 10% from the measured ones, and within 25% four times in five, though small ones can be far off."}, "notes": ["The gradients are for atoms at rest. Vzz is the tensor's principal value of largest size. A coupling is the size of eQVzz/h, for the isotope's tabulated quadrupole moment Q (Stone, IAEA, INDC(NDS)-0833, 2021)."], "caution": "Some of these results are doubtful; see the notes after them.", "structure": {"cell": {"a": 2.939, "b": 4.988, "c": 7.247}, "sites": [["Ru", "4i", 0, 0, 0.2909], ["Si", "4g", 0, 0.2436, 0]], "relaxed_in": "r²SCAN", "starting_structure": "a calculated one from the Alexandria database"}, "values": {"sites": {"Ru": {"Vzz_1e21_V_per_m2": -9.75, "asymmetry": 0.52, "Vzz_axis": "along c", "isotope": "101Ru", "quadrupole_coupling_size_MHz": 108, "highest_NQR_line_MHz": 31.0}, "Si": {"Vzz_1e21_V_per_m2": -4.69, "asymmetry": 0.21}}}, "ground_state": {"method": "r²SCAN", "program": "dft", "energy_above_hull_meV_per_atom": 45, "magnetic_order": "none"}, "notes_on_the_results": {"notes": ["By Löwdin's projections, Ru's d orbitals hold 7.52 electrons, and dxy + dx²−y² − (dxz + dyz)/2 − dz² is −0.16, with z along the axis of Vzz. These counts move charge from anions to cations, so they compare only between sites with like neighbours, and to about 0.03 electron. A positive imbalance makes Vzz more positive, but uneven p orbitals, which aren't counted, often outweigh it.", "At Si, a coarser mesh of k-points may change the gradient by up to a quarter, or by 0.04 × 10²¹ V/m² where it is small.", "The remaining notes are on the crystal's structure and ground state.", "The crystal lies 45 meV per atom above another structure of this formula, one from the Materials Project in space group P2_13."]}, "run_times": {"this_property": ["r²SCAN single point with electric field gradients, 2 runs (4 atoms): 7 s (7,776 k-points) and 17 s (19,200 k-points) on 16 vCPUs (AMD EPYC).", "r²SCAN single point (4 atoms, 4,320 k-points): 20 s on 4 vCPUs (AMD EPYC).", "Together these used 7.7 vCPU-minutes."]}}